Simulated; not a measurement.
{"formula": "Y2Cu4P5", "space_group": "I4/mmm", "property": "optical response and colour of a metal", "method": {"name": "r²SCAN", "program": "dft", "known_error": "In our tests on 21 metals, its reflectance near 633 nm missed the measured one by 4 percentage points in the median, but by 19 to 28 in copper, TiN and AuAl₂, and in an earlier test by 38 in VN."}, "notes": ["The spectrum is that of independent particles, without local fields or spin–orbit coupling. The free electrons' damping isn't calculated, but taken as 0.1 eV. The transitions between bands are smeared by 0.1 eV, and their lifetimes, which would smooth peaks and dips, are left out.", "A reflectance is a flat surface's at normal incidence, and the colour is that of its mirror reflection in daylight. They and ε are means over polarisations. The film is free-standing and has that mean ε, and the sunlight is AM1.5G. The sphere is far smaller than the wavelength, and a value for a range is a mean over photon energy. The dip is the lowest clear local minimum from 390 to 750 nm, and its place is only rough.", "r²SCAN puts the filled d bands of Cu too high, so any transitions from them begin too low, in a true metal by some tenths of an eV.", "The lowest plasmon is taken as the first energy at which ε₁ rises through zero with an ε₂ under 2, or under 5 if that zero is sharp. The strongest peak of energy loss can lie far higher. Over 8 eV ε₁ often grazes zero, so the plasmon can be many eV wide, and another zero could have counted. Its energy hasn't been tested against measurement."], "values": {"unscreened_plasma_energy_of_free_electrons_eV": 4.01, "least_unscreened_plasma_energy_over_polarisations_eV": 1.25, "polarisation_of_plasmon_and_onset": "across c", "lowest_plasmon_eV": 17.84, "interband_onset_eV": null, "reflectance_percent": {"450 nm": 36, "550 nm": 43, "633 nm": 46, "650 nm": 47}, "permittivity_at_633_nm": {"ε1": 1.7, "ε2": 11}, "dip_in_reflectance": {"wavelength_nm": 410, "reflectance_percent": 33}, "interband_ε2": {"0.5 eV": 76, "0.75 eV": 33, "1 eV": 18, "1.25 eV": 14, "1.5 eV": 12, "2 eV": 11, "3 eV": 8.1, "5 eV": 9.4}, "colour_CIELAB": {"L*": 71, "a*": 0, "b*": 7, "C*": 7}, "sunlight_absorbed_by_an_opaque_piece_percent": 45, "daylight_through_a_10_nm_film_percent": 38, "width_of_hyperbolic_range_eV": 0.0, "absorption_of_a_small_sphere_in_water_um2_per_um3": {"400 to 700 nm": 20, "700 to 1350 nm": 6.8}, "mean_interband_ε2_from_800_to_2500_nm": 25}, "structure": {"cell": {"a": 3.766, "c": 24.821}, "sites": [["Y", "4e", 0, 0, 0.1602], ["Cu", "8g", 0, 0.5, 0.0555], ["P", "2a", 0, 0, 0], ["P", "4d", 0, 0.5, 0.25], ["P", "4e", 0, 0, 0.3862]], "relaxed_in": "r²SCAN", "starting_structure": "a calculated one, made by putting other elements into a structure from the Materials Project or the Crystallography Open Database and relaxing it with the learned potential PET-OMat"}, "ground_state": {"method": "r²SCAN", "program": "dft", "energy_above_hull_meV_per_atom": 42, "magnetic_order": "none"}, "notes_on_the_results": {"notes": ["The free electrons' plasma energy is 4.01 eV (4.8 across c and 1.2 along c). The plasmon is given for light polarised across c, where the crystal conducts best. That polarisation's ε₁ first rises through zero at 2.41 eV, but with an ε₂ of 8.1 that is too damped to count as a plasmon. The lowest zero that is sharp, or has little loss, is the plasmon at 17.84 eV.", "Up to 8 eV, the mean ε₂ of the transitions between bands has a local peak of 14 at 3.9 eV. For light polarised across c, the ε₂ of the transitions between bands is already over 1 at 0.3 eV, the lowest energy that is looked at, so no onset is given. A clear window, in which it stays under 1 just above the plasmon, is looked for only where the plasmon lies under 5 eV.", "At 633 nm, by axis, ε is −2.5 + 8.8i across c and 10 + 15i along c. Depending on the polarisation, it reflects 47% across c and 43% along c, a contrast of 4 points.", "Between 0.5 and 5 eV, a small sphere of it in water absorbs with its most prominent peak at 2.44 eV, where its cross-section for each volume is 22 μm² per μm³ and ε is 0.32 + 7.8i for the polarisation that absorbs most. By 5 eV that cross-section has risen further, to 50. The sphere's plasmon needs ε₁ near −3.5 and a small ε₂.", "From 0.3 eV, the lowest energy that is looked at, to 2.40 eV, ε₁ is negative for one polarisation and positive for another, and that is the widest of several such stretches. But to count as hyperbolic it has to be larger in size than ε₂ in both, and no such range is 0.05 eV wide. Within that stretch it comes nearest at 0.88 eV, where ε is −52 + 28i across c and 16 + 18i along c."]}, "run_times": {"this_property": ["r²SCAN single point with independent-particle optics (11 atoms, 324 k-points, 162-point k-mesh for the optics, 127 bands, k·p interpolation between the k-points): 75 s on 4 vCPUs (AMD EPYC)."]}}